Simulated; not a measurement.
{"material": "Mg(0001) on Si-ended Mo₃Si(110) (A15 structure)", "family": "metal films on silicides and a germanide", "design": {"metal": "Mg(0001)", "substrate": "Mo3Si(110):Si"}, "interface": "Mg(0001) on Si-ended Mo₃Si(110) (A15 structure)", "metal_structure": "hcp", "model": "A clean film on a clean face, at 0 K. It is strained to a common cell with at least six of its atoms to a layer, and never to a smaller one or a multiple of that, even where the two lattices match, so it usually meets the face at many different sites. The work of adhesion is the work to part them, or twice the metal's surface energy if that is less. The contact angle follows from it by the Young–Dupré equation.", "method": "r²SCAN+rVV10 with PAW at 450 eV, in the DFT code. The learned potential PET-MAD searched for the face's reconstruction and the film's placing, and DFT relaxed the lowest that it found, with the ceramic's lower half held and the film's outer layers rigid. There is no dipole correction. Each material's crystal and surface energy, and an insulator's band edges, were calculated once beforehand, and aren't among this design's timed runs.", "check_against_measurements": {"summary": "No measurement of wetting was found for these crystals, so the values are unchecked. On insulating oxides and halides, the same method's changes were 0.73 J/m² off, against 0.84 for predicting none.", "properties": {}}, "warnings": ["This face's ending names its highest atoms, or an ionic crystal's highest cation, which needn't make up its whole outer plane."], "caution": "Some of these results are doubtful; see the notes after them.", "work_of_adhesion_J_per_m2": 1.33, "work_to_part_J_per_m2": 2.0, "work_to_part_before_sides_relax_J_per_m2": 2.33, "work_to_part_by_PET_MAD_J_per_m2": 1.83, "given_back_as_sides_relax_J_per_m2": {"film": 0.28, "ceramic": 0.05}, "contact_angle_degrees": 0, "metal_surface_energy_J_per_m2": 0.66, "ceramic_surface_energy_mean_of_both_faces_J_per_m2": 3.19, "first_layer_above_highest_ceramic_atom_angstrom": 1.81, "first_layer_to_nearest_ceramic_atom": {"Mg–Mo": {"least_angstrom": 2.84, "mean_angstrom": 2.99, "film_atoms": 11, "film_atoms_near_the_least": 10, "near_means_within_angstrom": 0.35}, "Mg–Si": {"least_angstrom": 2.54, "mean_angstrom": 2.71, "film_atoms": 11, "film_atoms_near_the_least": 11, "near_means_within_angstrom": 0.35}}, "in_the_top_angstrom_of_a_cell_of_the_bare_face": "2 Si and 2 Mo", "area_angstrom2": 100.8, "film_principal_strains": [0.055, -0.0107], "angle_as_laid_between_film_shortest_in_plane_bond_and_face_shortest_repeat_degrees": 11.4, "k_mesh": [3, 2, 1], "crystals": ["Mo₃Si is indexed in Pm-3n, with a = 4.874 Å, as DFT relaxed it. It started from the Crystallography Open Database's entry 1539541, which PET-MAD relaxed first."], "structure_relaxed_by_PET_MAD": {"cell_angstrom": [[-6.893, 4.874, 0.0], [-6.893, -9.748, 0.0], [0.0, 0.0, 29.765]], "elements": ["Mo", "Mo", "Mo", "Mo", "Mo", "Mo", "Mo", "Mo", "Mo", "Mo", "Mo", "Mo", "Mo", "Mo", "Mo", "Mo", "Mo", "Mo", "Si", "Si", "Si", "Si", "Si", "Si", "Mo", "Mo", "Mo", "Mo", "Mo", "Mo", "Mo", "Mo", "Mo", "Mo", "Mo", "Mo", "Mo", "Mo", "Mo", "Mo", "Mo", "Mo", "Si", "Si", "Si", "Si", "Si", "Si", "Mo", "Mo", "Mo", "Mo", "Mo", "Mo", "Mo", "Mo", "Mo", "Mo", "Mo", "Mo", "Mo", "Mo", "Mo", "Mo", "Mo", "Mo", "Si", "Si", "Si", "Si", "Si", "Si", "Mg", "Mg", "Mg", "Mg", "Mg", "Mg", "Mg", "Mg", "Mg", "Mg", "Mg", "Mg", "Mg", "Mg", "Mg", "Mg", "Mg", "Mg", "Mg", "Mg", "Mg", "Mg", "Mg", "Mg", "Mg", "Mg", "Mg", "Mg", "Mg", "Mg", "Mg", "Mg", "Mg", "Mg", "Mg", "Mg", "Mg", "Mg", "Mg", "Mg", "Mg", "Mg", "Mg", "Mg"], "positions_angstrom": [[-9.692, -2.466, 5.5], [-9.692, -7.34, 5.5], [-2.799, -2.466, 5.5], [-7.54, -4.854, 5.501], [-0.647, 0.02, 5.501], [-7.54, 0.02, 5.501], [-12.064, -3.655, 6.388], [-5.171, 1.219, 6.388], [-5.171, -3.655, 6.388], [-5.169, -6.092, 6.397], [-12.062, -6.092, 6.397], [-5.169, -1.218, 6.397], [-7.81, -2.436, 6.957], [-7.81, -7.31, 6.957], [-7.81, 2.439, 6.957], [-9.422, -4.875, 6.958], [-2.529, -0.001, 6.958], [-9.422, -0.001, 6.958], [-6.9, -4.874, 8.002], [-0.007, 0.001, 8.002], [-6.9, 0.001, 8.002], [-10.332, -2.438, 8.001], [-10.332, -7.312, 8.001], [-3.439, -2.438, 8.001], [-6.081, -7.311, 8.815], [-6.081, 2.437, 8.815], [-6.081, -2.437, 8.815], [-11.152, -4.874, 8.815], [-4.259, -0.0, 8.815], [-4.259, -4.874, 8.815], [-8.616, -3.656, 9.665], [-1.723, 1.218, 9.665], [-8.616, 1.218, 9.665], [-8.616, -1.218, 9.665], [-8.616, -6.093, 9.665], [-1.723, -1.218, 9.665], [-11.222, -2.436, 10.562], [-4.343, 2.441, 10.551], [-4.335, -2.439, 10.576], [-12.898, -4.867, 10.551], [-6.008, -0.005, 10.569], [-6.002, -4.87, 10.573], [-10.327, -4.863, 11.427], [-3.454, -0.001, 11.413], [-3.423, -4.874, 11.43], [-6.892, -7.303, 11.421], [-6.916, 2.439, 11.416], [-6.89, -2.437, 11.44], [-9.413, -2.442, 12.278], [-9.426, -7.301, 12.227], [-2.522, -2.438, 12.282], [-7.824, -4.874, 12.264], [-0.931, 0.007, 12.227], [-7.8, -0.002, 12.288], [-12.051, -3.651, 13.095], [-5.204, 1.221, 13.08], [-5.131, -3.656, 13.124], [-5.151, -6.099, 13.097], [-12.076, -6.08, 13.063], [-5.164, -1.219, 13.136], [-7.636, -2.483, 14.068], [-7.692, -7.305, 14.029], [-7.604, 2.479, 14.096], [-9.58, -4.89, 14.138], [-2.728, 0.029, 13.996], [-9.554, 0.005, 14.101], [-6.898, -4.927, 14.584], [-0.081, 0.052, 14.578], [-6.97, -0.02, 14.71], [-10.293, -2.43, 14.677], [-10.355, -7.309, 14.561], [-3.315, -2.412, 14.702], [-18.429, -4.345, 16.168], [-15.526, -5.365, 16.63], [-19.379, -1.491, 16.295], [-22.378, -6.314, 16.63], [-19.43, -7.108, 16.127], [-22.245, -3.443, 16.633], [-24.236, -8.958, 16.841], [-21.396, -9.218, 16.944], [-25.218, -5.11, 16.192], [-22.908, -11.836, 16.762], [-19.986, -12.664, 16.38], [-20.614, -5.027, 18.913], [-17.553, -6.002, 18.91], [-21.332, -1.95, 19.149], [-23.232, -7.333, 19.252], [-19.954, -8.062, 19.187], [-16.909, -9.138, 19.088], [-25.915, -9.484, 19.144], [-22.713, -10.356, 19.321], [-19.507, -11.182, 19.02], [-18.199, -2.825, 19.01], [-21.994, -13.437, 19.187], [-18.942, -4.535, 21.702], [-15.809, -5.421, 21.702], [-19.569, -1.433, 21.702], [-21.449, -6.751, 21.702], [-18.315, -7.637, 21.702], [-22.075, -3.649, 21.702], [-23.955, -8.966, 21.702], [-20.822, -9.852, 21.702], [-24.582, -5.864, 21.702], [-23.328, -12.068, 21.702], [-20.195, -12.954, 21.702], [-20.822, -4.978, 24.265], [-17.689, -5.864, 24.265], [-21.449, -1.876, 24.265], [-23.328, -7.194, 24.265], [-20.195, -8.08, 24.265], [-17.062, -8.966, 24.265], [-25.835, -9.409, 24.265], [-22.702, -10.295, 24.265], [-19.569, -11.182, 24.265], [-18.315, -2.763, 24.265], [-22.075, -13.397, 24.265]]}, "structure_relaxed_by_DFT": {"cell_angstrom": [[-6.893, 4.874, 0.0], [-6.893, -9.748, 0.0], [0.0, 0.0, 29.765]], "elements": ["Mo", "Mo", "Mo", "Mo", "Mo", "Mo", "Mo", "Mo", "Mo", "Mo", "Mo", "Mo", "Mo", "Mo", "Mo", "Mo", "Mo", "Mo", "Si", "Si", "Si", "Si", "Si", "Si", "Mo", "Mo", "Mo", "Mo", "Mo", "Mo", "Mo", "Mo", "Mo", "Mo", "Mo", "Mo", "Mo", "Mo", "Mo", "Mo", "Mo", "Mo", "Si", "Si", "Si", "Si", "Si", "Si", "Mo", "Mo", "Mo", "Mo", "Mo", "Mo", "Mo", "Mo", "Mo", "Mo", "Mo", "Mo", "Mo", "Mo", "Mo", "Mo", "Mo", "Mo", "Si", "Si", "Si", "Si", "Si", "Si", "Mg", "Mg", "Mg", "Mg", "Mg", "Mg", "Mg", "Mg", "Mg", "Mg", "Mg", "Mg", "Mg", "Mg", "Mg", "Mg", "Mg", "Mg", "Mg", "Mg", "Mg", "Mg", "Mg", "Mg", "Mg", "Mg", "Mg", "Mg", "Mg", "Mg", "Mg", "Mg", "Mg", "Mg", "Mg", "Mg", "Mg", "Mg", "Mg", "Mg", "Mg", "Mg", "Mg", "Mg"], "positions_angstrom": [[-9.692, -2.466, 5.5], [-9.692, -7.34, 5.5], [-2.799, -2.466, 5.5], [-7.54, -4.854, 5.501], [-0.647, 0.02, 5.501], [-7.54, 0.02, 5.501], [-12.064, -3.655, 6.388], [-5.171, 1.219, 6.388], [-5.171, -3.655, 6.388], [-5.169, -6.092, 6.397], [-12.062, -6.092, 6.397], [-5.169, -1.218, 6.397], [-7.81, -2.436, 6.957], [-7.81, -7.31, 6.957], [-7.81, 2.439, 6.957], [-9.422, -4.875, 6.958], [-2.529, -0.001, 6.958], [-9.422, -0.001, 6.958], [-6.9, -4.874, 8.002], [-0.007, 0.001, 8.002], [-6.9, 0.001, 8.002], [-10.332, -2.438, 8.001], [-10.332, -7.312, 8.001], [-3.439, -2.438, 8.001], [-6.081, -7.311, 8.815], [-6.081, 2.437, 8.815], [-6.081, -2.437, 8.815], [-11.152, -4.874, 8.815], [-4.259, -0.0, 8.815], [-4.259, -4.874, 8.815], [-8.616, -3.656, 9.665], [-1.723, 1.218, 9.665], [-8.616, 1.218, 9.665], [-8.616, -1.218, 9.665], [-8.616, -6.093, 9.665], [-1.723, -1.218, 9.665], [-11.213, -2.439, 10.537], [-4.337, 2.436, 10.527], [-4.326, -2.444, 10.551], [-12.907, -4.872, 10.526], [-6.014, -0.002, 10.543], [-6.014, -4.875, 10.545], [-10.322, -4.867, 11.413], [-3.447, -0.008, 11.4], [-3.419, -4.875, 11.417], [-6.902, -7.309, 11.406], [-6.928, 2.432, 11.403], [-6.9, -2.444, 11.421], [-9.413, -2.443, 12.271], [-9.426, -7.305, 12.218], [-2.516, -2.446, 12.279], [-7.831, -4.877, 12.258], [-0.937, 0.002, 12.219], [-7.806, -0.015, 12.279], [-12.058, -3.655, 13.07], [-5.208, 1.212, 13.064], [-5.138, -3.658, 13.108], [-5.15, -6.101, 13.07], [-12.081, -6.082, 13.044], [-5.163, -1.228, 13.109], [-7.629, -2.493, 14.057], [-7.694, -7.314, 14.022], [-7.607, 2.461, 14.085], [-9.6, -4.894, 14.117], [-2.736, 0.015, 13.991], [-9.548, -0.009, 14.094], [-6.907, -4.946, 14.58], [-0.095, 0.044, 14.576], [-6.962, -0.036, 14.71], [-10.303, -2.434, 14.669], [-10.355, -7.32, 14.552], [-3.313, -2.422, 14.694], [-18.451, -4.284, 16.222], [-15.538, -5.372, 16.621], [-19.34, -1.419, 16.309], [-22.368, -6.319, 16.607], [-19.402, -7.062, 16.153], [-22.205, -3.458, 16.62], [-24.176, -8.907, 16.856], [-21.345, -9.195, 16.955], [-25.222, -5.127, 16.202], [-22.893, -11.789, 16.734], [-19.98, -12.703, 16.407], [-20.621, -5.02, 18.932], [-17.559, -5.967, 18.96], [-21.341, -1.938, 19.14], [-23.204, -7.285, 19.251], [-19.949, -8.042, 19.206], [-16.907, -9.104, 19.09], [-25.924, -9.464, 19.116], [-22.704, -10.327, 19.307], [-19.483, -11.171, 19.034], [-18.214, -2.79, 19.022], [-22.007, -13.412, 19.164], [-18.932, -4.541, 21.666], [-15.799, -5.427, 21.666], [-19.559, -1.439, 21.666], [-21.439, -6.756, 21.666], [-18.306, -7.642, 21.666], [-22.066, -3.655, 21.666], [-23.946, -8.972, 21.666], [-20.812, -9.858, 21.666], [-24.572, -5.87, 21.666], [-23.319, -12.074, 21.666], [-20.186, -12.96, 21.666], [-20.812, -4.984, 24.228], [-17.679, -5.87, 24.228], [-21.439, -1.882, 24.228], [-23.319, -7.199, 24.228], [-20.186, -8.086, 24.228], [-17.052, -8.972, 24.228], [-25.825, -9.415, 24.228], [-22.692, -10.301, 24.228], [-19.559, -11.187, 24.228], [-18.306, -2.768, 24.228], [-22.066, -13.403, 24.228]]}, "work_of_adhesion_is_capped": "The calculated work to part is larger than the metal's own work of cohesion, so the work of adhesion is the latter. The work to part is the interface's, and a margin of under about 0.1 J/m² doesn't settle which would break first.", "notes_on_the_results": {"warnings": ["The first layer's atoms have moved sideways against one another by 0.6 Å in rms, so that layer has turned or rearranged under the rest of the film, and the results are for that structure. In PET-MAD this placing takes 1.83 J/m² to part, against a median of 1.83 for all 16."]}, "run_times": ["search of a film's placings with PET-MAD (116 atoms): 93 s on 16 vCPUs (AMD EPYC).", "r²SCAN+rVV10 relaxation of a slab, 5 runs (44 to 116 atoms): 55 to 193 s each on 16 vCPUs (AMD EPYC, Intel Xeon)."]}